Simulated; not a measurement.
{"property": "binding of a point defect to a dislocation", "host": "AlN", "host_structure": "wurtzite", "dislocation": "threading edge (a-type) dislocation", "burgers_vector": "1/3⟨11-20⟩, 3.11 Å long", "line": "[0001]", "glide_plane": "{1-100}", "form": "4 ring (rings as seen along the line)", "defect": "interstitial Ni", "series": ["Interstitials at the threading edge (a-type) dislocation (4 ring) in AlN, by defect", "Interstitial Ni at the dislocations of AlN, by dislocation"], "definition": "The defect's energy in the perfect crystal less that at its best place found at the core, each over the same cell without it, so that a positive value means attraction. The defect is defined by the atoms added and removed, and may take any shape. The main value has the Fermi level at the middle of each method's own gap, and on each side the charge that HSE06 makes stable there, among those found. The cores' own bands keep their filling.", "cell": "A periodic cell of 680 atoms, 10.0 Å long along the line, has two straight dislocations of opposite sign. Each lies 18 Å from the nearest other, and the cell was strained to cancel its mean stress, except along the line. One dislocation takes the defect.", "method": "Plane-wave PAW DFT in our DFT code, at 0 K, with no vibrations or spin–orbit coupling. Every run has a cutoff of 330 eV (the middle of its fade, and below the program's default for many elements) and Gaussian smearing of 0.01 eV. r²SCAN relaxed the structures, at its own lattice. The values in HSE06 and a dielectric-dependent r²SCAN hybrid (23.6% exact exchange, which is 1/ε∞ in r²SCAN) are single points on those. Each supercell's energy follows our DFT code's search for lower electronic states, magnetic ones included. The reference is a perfect supercell of 672 atoms with the same length along the line. Forces are under 0.02 eV/Å, at the k-point (¼, ¼, ¼). Charged cells have Kumagai and Oba's correction, with r²SCAN's static permittivity (a mean of 8.2), and the two cells are aligned by the potential at the atoms farthest from the cores. A charge counts only where our own test finds its carriers bound to the defect, and not spread through the cell or along a core. A carrier that only a hybrid's own relaxation would trap is missed.", "search": "At the core the learned potential PET-OMat made 96 relaxations, from unlike hollows and other places and from random leaps. At each charge of the main search another learned potential relaxed 76 starts. In 248 more in all, the interstitial had changed places with a near atom. DFT relaxed 25 structures: the lowest of those, and at other charges its own lowest. The perfect crystal was searched likewise, with 19 in DFT.", "known_errors": "This kind of calculation missed its small check against measurements. In Si, r²SCAN binds neutral O 44% and neutral B 90% more strongly than measured, and neutral Au 53% more weakly, though measurements average over sites. A weaker check of sites, mostly against images of nitride alloys, passed with 9 of 10: in eight cases in GaN, AlN and diamond (four from one experiment) r²SCAN puts the solute on the observed side of the core, as its size alone would, and in GaN it picks the dislocation that gathers more Al, but not the one that gathers more Mg. Binding energies in other hosts, and the charge levels, are unchecked. In 15 repeats, a cell with 1.8 times the atoms changed r²SCAN's binding by 0.025 eV (3%) on average, and by up to 0.08 eV (20%) for a charged dopant in GaAs. In 5, a longer line changed it by 0.016 eV (1%) on average. In 29 random cases, two searches from different seeds, one twice as wide and neither with exchanges of atoms, gave main values within 0.05 eV in 25. For a vacancy and an interstitial in SiC they differed by 0.6 and 0.7 eV (19 and 66%). In 6 cases the energy at some charge differed by over 0.1 eV, so the other charges and the levels are less sure. On 67 bindings in 14 semiconductors, r²SCAN in VASP differed by 0.024 eV (2%) on average, and at most by 0.18 eV (43%), for Cu in InP. That leaves out five in which VASP ended in another spin state, and those in which it gave no value. In 58 tests of r²SCAN, PBEsol and RPBE on small cells, these settings gave forces within 0.5% of those at 600 eV with the default cores.", "doubts": ["Some of these results are doubtful; see the notes after them."], "charge": {"at_the_core": 0, "in_the_perfect_crystal": 1}, "binding_energy_eV": {"r²SCAN": 5.17, "HSE06": 4.39, "dielectric-dependent r²SCAN hybrid": 4.52}, "agreement": "All find attraction. They span 0.78 eV, or 17% of their mean size.", "by_charge": {"+2": {"r²SCAN at the core": "leaves holes in a band", "r²SCAN in the perfect crystal": "6 N + 6 Al at 2.05–2.55 Å, 2.0 μB"}, "+1": {"r²SCAN at the core": "3 N + 1 Al at 1.92–2.27 Å, 1.0 μB", "r²SCAN in the perfect crystal": "4 N + 6 Al at 1.97–2.39 Å, 1.0 μB", "binding_eV": {"r²SCAN": 4.57, "HSE06": 4.24}}, "0": {"r²SCAN at the core": "3 N + 3 Al at 1.98–2.47 Å, 0.0 μB", "r²SCAN in the perfect crystal": "3 N + 6 Al at 1.94–2.40 Å, 0.0 μB", "binding_eV": {"r²SCAN": 4.84, "HSE06": 4.61}}, "−1": {"r²SCAN at the core": "3 N + 3 Al at 1.99–2.47 Å, 1.0 μB", "r²SCAN in the perfect crystal": "3 N + 6 Al at 1.96–2.31 Å, 1.0 μB", "binding_eV": {"r²SCAN": 6.93, "HSE06": 6.85}}, "−2": {"r²SCAN at the core": "3 N + 3 Al at 1.99–2.47 Å, 0.0 μB, but not stable while the clean core is neutral, so the core itself may hold these carriers", "r²SCAN in the perfect crystal": "3 N + 6 Al at 2.00–2.39 Å, 0.0 μB"}, "−3": {"r²SCAN at the core": "3 N + 3 Al at 2.04–2.40 Å, 1.0 μB, but not stable while the clean core is neutral, so the core itself may hold these carriers", "r²SCAN in the perfect crystal": "not calculated"}}, "charge_levels": {"about": "Transitions between the charges that count, in eV above the perfect crystal's valence edge, so with no shallow, hydrogen-like ones. HSE06 has only the charges that r²SCAN makes stable, or nearly so, in or near its gap, at the core or in the crystal. The core's are given only within the window in which the clean core stays neutral, as judged by the clean array's bands and by opening a bond to trap two carriers, with like trials of one. Here it's narrowed by a deeper trap, which separate runs found by relaxing a guest's charged form without the guest.", "r²SCAN": {"crystal's_gap": 4.91, "in_the_perfect_crystal": {"+2/+1": 1.43, "+1/0": 2.13, "0/−2": 4.86}, "window": [0.56, 3.09], "at_the_core": {"+1/0": 1.86, "0/−1": 2.83}, "binding_eV_with_the_Fermi_level_at_the_window's_ends": [3.7, 5.1]}, "HSE06": {"crystal's_gap": 5.59, "in_the_perfect_crystal": {"+2/+1": 1.9, "+1/0": 3.02, "0/−2": 5.52}, "window": [0.63, 3.72], "at_the_core": {"+1/0": 2.65, "0/−1": 3.41}, "binding_eV_with_the_Fermi_level_at_the_window's_ends": [2.97, 4.92]}}, "by_place": {"about": "r²SCAN's binding at each unlike place that it relaxed, with the charge 0 there and in the perfect crystal.", "columns": ["x from the core's middle (Å)", "y", "the clean site's volume (% over the crystal's)", "nearest atoms", "binding (eV)"], "rows": [[-1.2, 0.4, 7.3, "3 N + 3 Al at 1.98–2.47 Å", 4.84], [-1.2, 0.3, 7.3, "3 N + 2 Al at 1.98–2.33 Å", 4.65], [-0.6, 0.7, 7.3, "2 N + 2 Al at 1.89–2.33 Å", 4.63], [1.1, 0.4, 7.0, "3 N + 2 Al at 1.98–2.37 Å", 4.5], [1.4, 0.2, 5.5, "2 N at 1.79–1.80 Å", 4.48]]}, "structures_in_r²SCAN": {"about": "Of the main states. Atoms are given in Å from the guest, with z along the line, and at the core y normal to {1-100}. The crystal's nearest neighbours are 1.89 Å apart. An interstitial's clean site is the six nearest atoms of the clean cell. A Löwdin charge depends on its basis, and suits only a comparison of the two places.", "clean_core": {"period_ang": 4.98, "in_4.98_ang_of_line": {"rings_of_3_4_5_or_7_atoms": {"4": 2}, "atoms_without_their_four_usual_neighbours": {"Al bonded to 5 N": 1, "N bonded to 5 Al": 1}}, "shortest_and_longest_bonds_ang": {"Al–N": [1.82, 2.23]}, "least_and_greatest_bond_angle_deg": [71, 149]}, "at_the_core": {"ang_from_the_core's_middle": 1.2, "side": "away from the extra half-plane (stretched)", "clean_site's_Voronoi_volume_percent_over_the_crystal's": 7.3, "electron's_potential_energy_at_the_clean_site_over_the_far_atoms'_eV": -0.5, "nearest_atoms": "3 N + 3 Al at 1.98–2.47 Å", "host_atoms_that_moved_over_0.3_bonds": 2, "Lowdin_charge_e": 0.67, "moment_added_to_the_cell_muB": 0.0, "atoms": ["Ni 0.00 0.00 0.00", "N -1.07 1.07 -1.28", "N 1.79 -0.26 1.04", "N -0.11 -1.71 -1.40", "Al 2.09 -0.31 -0.81", "Al -1.07 1.17 1.77", "Al -0.11 -1.77 1.72", "Al -2.72 0.29 -0.74", "N -2.71 0.30 1.16", "Al -0.69 2.83 -0.72", "Al -1.63 -2.54 -0.77", "Al 1.15 -2.89 -0.80", "N -0.71 2.95 1.18", "N -1.66 -2.59 1.12", "N 1.14 -2.96 1.06"]}, "in_the_perfect_crystal": {"nearest_atoms": "4 N + 6 Al at 1.97–2.39 Å", "host_atoms_that_moved_over_0.3_bonds": 0, "Lowdin_charge_e": 0.86, "moment_added_to_the_cell_muB": 1.0, "guest's_Hirshfeld_moment_muB": 0.79, "charge_correction_eV": 0.06, "atoms": ["Ni 0.00 0.00 0.00", "N -1.64 0.83 0.72", "N 1.64 0.83 0.72", "N 0.00 -1.86 0.71", "Al 0.00 1.80 1.40", "Al -1.69 0.83 -1.28", "Al 1.69 0.83 -1.28", "Al 0.00 -1.95 -1.28", "Al -1.65 -1.02 1.37", "Al 1.65 -1.02 1.37", "N 0.00 1.66 -1.72", "N -1.58 -1.00 -1.80", "N 1.58 -1.00 -1.80"]}}, "notes_on_the_results": {"doubts": ["With the guest taken out again, the dislocation relaxed up to 0.46 eV below the clean cell in r²SCAN. In every method such a fall is taken off the binding of each state whose core has changed in that way, which for the main one is 0.23 eV in r²SCAN, 0.29 eV in HSE06 and 0.58 eV in the dielectric-dependent r²SCAN hybrid. A state that is only about halfway there is unsure by the whole fall, and a level includes any difference between its two charges' falls.", "Atoms over two bonds from the defect moved by up to 0.5 Å, so the core has shifted or been rebuilt, and the value holds for one defect in each 10 Å of line."]}, "run_times": ["r²SCAN relaxation of the host alone in the dipole's cell, with a search for lower electronic states, in our DFT code (680 atoms): 462 s on 16 vCPUs (AMD EPYC).", "a search of a defect's sites and shapes, with the learned potential PET-OMat, 2 runs (672 to 680 atoms): 284 to 316 s each on 16 vCPUs (Intel Xeon).", "r²SCAN relaxation of the defect in the dipole's cell, with a search for lower electronic states, in our DFT code, 25 runs (681 atoms): 39 to 126 s each on one H100.", "relaxations with a learned potential, and not DFT, 19 runs (673 to 681 atoms): 9 to 75 s each on one shared H100.", "r²SCAN relaxation of the host after the guest has left, in the dipole's cell, with a search for lower electronic states, in our DFT code, 13 runs (680 atoms): 23 to 30 s each on one H100.", "HSE06 single point of the defect in the dipole's cell, with a search for lower electronic states, in our DFT code, 5 runs (681 atoms): 59 to 147 s each on one H100.", "HSE06 single point of the host alone in the dipole's cell, with a search for lower electronic states, in our DFT code (680 atoms): 38 s on one H200.", "HSE06 single point of the host after the guest has left, in the dipole's cell, with a search for lower electronic states, in our DFT code (680 atoms): 39 s on one H100.", "r²SCAN relaxation of carriers that the clean core traps, in the dipole's cell, with a search for lower electronic states, in our DFT code, 4 runs (680 atoms): 784 to 5,592 s each on 16 vCPUs (AMD EPYC, Intel Xeon).", "r²SCAN relaxation of the host after the guest has left, in the dipole's cell, with a search for lower electronic states, in our DFT code (680 atoms): 2,333 s on 16 vCPUs (Intel Xeon).", "HSE06 single point of carriers that the clean core traps, in the dipole's cell, with a search for lower electronic states, in our DFT code (680 atoms): 1,411 s on 32 vCPUs (Intel Xeon).", "HSE06 single point of the host after the guest has left, in the dipole's cell, with a search for lower electronic states, in our DFT code (680 atoms): 1,830 s on 32 vCPUs (Intel Xeon).", "dielectric-dependent r²SCAN hybrid single point of the defect in the dipole's cell, with a search for lower electronic states, in our DFT code (681 atoms): 173 s on one H100.", "dielectric-dependent r²SCAN hybrid single point of the host alone in the dipole's cell, with a search for lower electronic states, in our DFT code (680 atoms): 60 s on one H200.", "dielectric-dependent r²SCAN hybrid single point of the host after the guest has left, in the dipole's cell, with a search for lower electronic states, in our DFT code (680 atoms): 54 s on one H100.", "r²SCAN relaxation of the host alone in the perfect supercell, with a search for lower electronic states, in our DFT code (672 atoms): 371 s on 16 vCPUs (AMD EPYC).", "r²SCAN relaxation of the defect in the perfect supercell, with a search for lower electronic states, in our DFT code, 19 runs (673 atoms): 29 to 68 s each on one H100.", "HSE06 single point of the defect in the perfect supercell, with a search for lower electronic states, in our DFT code, 5 runs (673 atoms): 49 to 59 s each on one H100.", "HSE06 single point of the host alone in the perfect supercell, with a search for lower electronic states, in our DFT code (672 atoms): 45 s on one H200.", "dielectric-dependent r²SCAN hybrid single point of the defect in the perfect supercell, with a search for lower electronic states, in our DFT code (673 atoms): 75 s on one H100.", "dielectric-dependent r²SCAN hybrid single point of the host alone in the perfect supercell, with a search for lower electronic states, in our DFT code (672 atoms): 54 s on one H200."]}